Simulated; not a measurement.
{"formula": "La8PdAu2", "space_group": "C2/m", "property": "orbital make-up of the electronic states", "method": {"name": "r²SCAN, with Löwdin's projections of the states", "program": "our DFT code", "known_error": "In our tests on 61 crystals, our DFT code and VASP agreed within 0.05 eV on a centre and 1 point on a share nine times in ten, but another choice of orbitals often changes a share by 10 to 60% of itself, and typically moves a centre by 0.1 eV, or by 0.3 for an early metal's d and 0.7 for a metal's p."}, "notes": ["Our DFT code projects the states on free atoms' orbitals, made orthogonal by Löwdin's method, and our own script averages over energy, so counts and shares are approximate.", "A shell's centre is the mean energy of the middle 80% of its filled states, over all its element's atoms, and its marks are the means around their 10% and 90% points. Its count includes its share of the bonds, so a formally empty shell has one too.", "Energies are from the Fermi level, and states are counted down to −12 eV, or −17 for La 5d. A shell may have gaps between its marks, so its centre is a mean and needn't be a level. Weight in a distant band can pull a mark far out, and the centre too.", "Densities of states are of both spins, and are converged to about 5%, except beside narrow peaks and in dips. Those at the Fermi level are averaged over about 0.1 eV, so beside a steep edge they take in its tail.", "The rest of the states lies in shells that aren't named, such as most elements' outer s, or in no orbital, as between the atoms. Most metals' empty p shells aren't projected on, so their neighbours' counts and shares take in part of that weight.", "The d shell of La is wide enough to take in part of the neighbours' states, so its weight in the filled states and at the Fermi level can be too high.", "The f shell of La is empty in the free atom, so its count is mixed in from other states, and its weight in the filled states and at the Fermi level depends much on the projection.", "These states are calculated without spin–orbit coupling, which would split Au 5d."], "values": {"filled_shells": {"La 5d": {"electrons_per_atom": 2.3, "centre_eV": -1.29, "lower_mark_eV": -4.2, "upper_mark_eV": -0.2}, "La 4f": {"electrons_per_atom": 0.1, "centre_eV": -1.23, "lower_mark_eV": -4.5, "upper_mark_eV": -0.1}, "Pd 4d": {"electrons_per_atom": 9.2, "centre_eV": -3.29, "lower_mark_eV": -3.5, "upper_mark_eV": -2.9}, "Au 5d": {"electrons_per_atom": 9.4, "centre_eV": -4.98, "lower_mark_eV": -5.1, "upper_mark_eV": -4.8}}, "states_at_the_fermi_level_per_eV_per_atom": 0.85, "mean_states_per_eV_per_atom_in_ranges_from_the_fermi_level": {"−1.5 to 0 eV": 1.03, "−0.3 to 0 eV": 0.92, "0 to 0.3 eV": 0.87, "0 to 1.5 eV": 1.49}, "shares_at_the_fermi_level_percent": {"La 5d": 72, "La 4f": 9, "Pd 4d": 2, "Au 5d": 1, "the rest": 15}, "states_at_the_fermi_level_per_eV_per_atom_of_its_element": {"La 5d": 0.84, "La 4f": 0.11, "Pd 4d": 0.16, "Au 5d": 0.059}}, "structure": {"cell": {"a": 19.3, "b": 5.26, "c": 7.068, "beta": 108.79}, "sites": [["La", "4i", 0.0894, 0, 0.4671], ["La", "4i", 0.1702, 0, 0.0103], ["La", "4i", 0.2981, 0, 0.6544], ["La", "4i", 0.4783, 0, 0.206], ["Pd", "2a", 0, 0, 0], ["Au", "4i", 0.3294, 0, 0.2558]], "relaxed_in": "r²SCAN", "starting_structure": "a calculated one from the Alexandria database"}, "ground_state": {"method": "r²SCAN", "program": "our DFT code", "energy_above_hull_meV_per_atom": 27, "magnetic_order": "none"}, "notes_on_the_results": {"notes": ["Within 1.5 eV of the Fermi level the density of states, per eV and atom and averaged over about 0.1 eV, is highest (2.53) at the upper end of that range. Within 1.5 eV of the Fermi level it is lowest (0.85) at the Fermi level."]}, "run_times": {"this_property": ["Our DFT code, r²SCAN single point with density of states (11 atoms, 294 k-points, 1,690-point k-mesh for the density of states): 2.0 min on 16 vCPUs (AMD EPYC)."]}}